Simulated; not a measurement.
{"formula": "Sr2Au6Ge3", "space_group": "P-62m", "property": "plasma frequency and Fermi velocity", "method": {"name": "r²SCAN", "program": "The DFT code and BoltzTraP2 26.3.1", "known_error": "In our tests on 28 metals, its plasma frequencies missed the measured ones by 13% in the median and were mostly too high, most of all in the magnets Fe and FeSn, at 1.7 and 2.6 times the measured."}, "notes": ["BoltzTraP2 interpolated the bands from 96 irreducible k-points. The sums over the Fermi surface are at 300 K, without spin–orbit coupling. The plasma frequency is Drude's, unscreened. All electrons are taken to have one mean free path λ, which isn't calculated. Correlations that make electrons heavier are left out."], "values": {"plasma_frequency_eV": 3.8, "rms_fermi_velocity_1e5_m_per_s": 5.35, "resistivity_times_mean_free_path_1e-16_ohm_m2": 20.5, "lowest_plasma_frequency_eV": 3.17, "highest_plasma_frequency_eV": 4.82, "resistivity_times_mean_free_path_along_best_axis_1e-16_ohm_m2": 13.8, "resistivity_times_mean_free_path_along_worst_axis_1e-16_ohm_m2": 27.1}, "structure": {"cell": {"a": 7.833, "c": 4.512}, "sites": [["Sr", "2c", "1/3", "2/3", 0], ["Au", "3f", 0.2071, 0, 0], ["Au", "3g", 0.6793, 0, 0.5], ["Ge", "3g", 0.3534, 0, 0.5]], "relaxed_in": "r²SCAN", "starting_structure": "a calculated one from the Alexandria database"}, "ground_state": {"method": "r²SCAN", "program": "dft", "energy_above_hull_meV_per_atom": 23, "magnetic_order": "none"}, "notes_on_the_results": {"notes": ["The plasma frequency is 3.17 eV in the ab plane and 4.82 along c, with a root mean square of 3.80. On their own k-mesh, these sums have 0.42 states per eV and atom at the Fermi level.", "The resistivity times λ is 27.1 × 10⁻¹⁶ Ω m² in the ab plane and 13.8 along c, with a harmonic mean of 20.5."]}, "run_times": {"this_property": ["r²SCAN single point with band energies (11 atoms, 225 k-points, bands at 42 k-points): 35 s on 4 vCPUs (AMD EPYC).", "r²SCAN single point with band energies, 2 runs (11 atoms, 225 k-points): 19 s (bands at 96 k-points) and 36 s (bands at 320 k-points) on 16 vCPUs (AMD EPYC).", "BoltzTraP2, band interpolation and Boltzmann transport, 2 runs (11 atoms, 7 bands): 8 s (96 irreducible k-points) and 9 s (42 irreducible k-points) on 4 vCPUs (AMD EPYC).", "Together these used 18 vCPU-minutes."]}}